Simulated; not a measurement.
{"formula": "LaAgTeS", "space_group": "R-3m", "property": "Seebeck coefficient against doping and temperature", "of": {"carriers": "electrons"}, "method": {"name": "Boltzmann equation at a constant relaxation time, on HSE06's bands with spin–orbit coupling", "program": "The DFT code and BoltzTraP2 26.3.1", "known_error": "In our only tests with gaps over 1 eV in r²SCAN, on three oxides and TiCoSb, whose gaps reach 2.2 eV, it fell short of all 14 measured coefficients, typically by a third. Our tests had bands that were fitted to HSE06's levels at fewer k-points. Our checks add no k-points between the lines that a note describes, so a value can occasionally be off by several times what they show, above all where many bands cross near an edge, as in a supercell."}, "notes": ["Each mass is that of one parabolic band with as many electrons and the same conductivity or Seebeck coefficient.", "The values without an axis are for grains of all orientations side by side.", "While one sign of carrier conducts, the coefficient depends on how the relaxation time changes with energy, and not on its length. The second set of values has scattering in proportion to the density of states, which in doped crystals missed measurements by more, nearly always falling short, and sometimes had the wrong sign.", "The highest power factor is sought among the dopings of 10¹⁷ to 10²¹ per cm³ that give the coefficient the carriers' own sign, and leave the Fermi level within 0.5 eV of the gap.", "Doping only moves the Fermi level in the static crystal's bands, which is crude at 10²¹ per cm³. Phonon drag and polarons are left out, and whether the crystal can be so doped or so heated isn't calculated.", "The remaining notes are on the crystal's structure and ground state.", "r²SCAN+rVV10 puts Cu's and Ag's filled d levels too high, so such a compound's gap is typically 0.6 to 1.1 eV too narrow, and can close.", "With spin–orbit coupling a gap in r²SCAN+rVV10 is usually too narrow, so it needn't be nearer the real one than the gap without."], "values": {"net_doping_per_cm3": [1e+18, 1e+19, 1e+20, 1e+21], "seebeck_coefficient_microvolt_per_K": {"300 K": [-581, -383, -188, -59], "600 K": [-660, -462, -266, -104], "900 K": [-712, -513, -317, -137]}, "seebeck_coefficient_with_scattering_by_density_of_states_microvolt_per_K": {"300 K": [-561, -364, -172, -4], "600 K": [-621, -422, -224, -42], "900 K": [-659, -460, -262, -75]}, "seebeck_coefficient_by_axis_microvolt_per_K": {"a": {"300 K": [-583, -385, -190, -58], "600 K": [-661, -463, -268, -104], "900 K": [-713, -515, -318, -138]}, "c": {"300 K": [-573, -375, -181, -62], "600 K": [-655, -457, -262, -102], "900 K": [-707, -509, -313, -133]}}, "conductivity_over_relaxation_time_1e18_per_ohm_m_s": {"300 K": [0.037, 0.37, 3.6, 30], "600 K": [0.034, 0.33, 3.3, 28], "900 K": [0.029, 0.29, 2.9, 25]}, "conductivity_over_relaxation_time_by_axis_1e18_per_ohm_m_s": {"a": {"300 K": [0.043, 0.43, 4.3, 36], "600 K": [0.04, 0.4, 3.9, 33], "900 K": [0.035, 0.35, 3.4, 30]}, "c": {"300 K": [0.025, 0.25, 2.4, 18], "600 K": [0.021, 0.21, 2.1, 17], "900 K": [0.018, 0.18, 1.8, 15]}}, "fermi_level_above_the_conduction_band_bottom_eV": {"300 K": [-0.12, -0.06, 0.01, 0.17], "600 K": [-0.28, -0.16, -0.04, 0.15], "900 K": [-0.47, -0.29, -0.11, 0.12]}, "conductivity_mass_in_electron_masses": {"300 K": [0.76, 0.76, 0.78, 0.94], "600 K": [0.84, 0.84, 0.86, 1.0], "900 K": [0.96, 0.97, 0.98, 1.1]}, "seebeck_mass_in_electron_masses": {"300 K": [2.0, 2.0, 1.9, 2.0], "600 K": [1.8, 1.8, 1.8, 1.9], "900 K": [1.8, 1.8, 1.8, 1.8]}, "highest_power_factor_over_relaxation_time_1e10_W_per_m_K2_s": {"300 K": 13, "600 K": 32, "900 K": 48}, "doping_at_that_power_factor_per_cm3": {"300 K": 1e+20, "600 K": 5e+20, "900 K": 7e+20}, "seebeck_coefficient_at_that_power_factor_microvolt_per_K": {"300 K": -166, "600 K": -141, "900 K": -164}, "gap_of_these_bands_eV": 2.18}, "structure": {"cell": {"a": 4.676, "c": 35.118}, "sites": [["Ag", "6c", 0, 0, 0.1928], ["La", "6c", 0, 0, 0.3861], ["Te", "6c", 0, 0, 0.1115], ["S", "6c", 0, 0, 0.3034]], "relaxed_in": "r²SCAN+rVV10", "starting_structure": "a calculated one from the Alexandria database"}, "ground_state": {"method": "r²SCAN+rVV10", "program": "dft", "energy_above_hull_meV_per_atom": 14, "magnetic_order": "none"}, "notes_on_the_results": {"notes": ["HSE06's levels were calculated at every k-point. A rough fit to them, from r²SCAN's bands, served only to choose the first of those k-points.", "The bands have a gap of 2.18 eV, against a gap of 1.75 eV in r²SCAN with spin–orbit coupling. HSE06 places f bands only roughly, so these results would be unreliable if the narrow f bands of La lay near a band edge, which this calculation doesn't tell.", "Within 0.3 eV of their bottom, the conduction bands have minima at a point near k = (0.3, 0.3, 0) (6 valleys) and at the zone-boundary point k = (0, 0, 1.5) (one valley, 0.15 eV higher). Here k is in the reciprocal axes of the conventional cell. Valleys with a barrier of under 15 meV between them count as one. Where two bands cross, the interpolation can make the crossing look like a valley.", "The sums count the calculated bands' states within 1.2 eV of the band edges, with BoltzTraP2's limit on the Fermi function's argument (fd._FD_XMAX) set to 60. For the second set, our script finds the mean squared velocity at each energy in bins of 0.005 meV, on up to eight randomly shifted k-meshes.", "BoltzTraP2 interpolated the bands from 627 k-points that symmetry leaves distinct, and misses further points near the edges by about 1 meV. The crystal's lattice planes lie up to 11.7 Å apart, so each k-point near a band edge was put on a line of 16 across the zone, at right angles to those planes. As a check, the sums were repeated with lines of half as many, and with a Fourier series that is smoother from one line to the next, each time with other random shifts. That changes the given tables of Seebeck coefficients and conductivities by 1% or less, with a coefficient's size taken as at least 86 μV/K and at most 500."]}, "run_times": {"this_property": ["r²SCAN single point, 2 runs (8 atoms): 5 s (49 k-points) and 10 s (242 k-points) on 4 vCPUs (AMD EPYC).", "r²SCAN single point with band energies, 6 runs (8 atoms, 49 k-points): from 6 s (bands at 6 k-points) to 9 s (bands at 57 k-points) on 4 vCPUs (AMD EPYC), summing to 44 s.", "r²SCAN+SOC single point with band energies, 3 runs (8 atoms, 49 k-points): from 10 s (bands at 25 k-points) to 31 s (bands at 90 k-points) on 16 vCPUs (Intel Xeon), summing to 52 s.", "r²SCAN+SOC single point with band energies, 2 runs (8 atoms, 49 k-points): 23 s (bands at 5 k-points) and 28 s (bands at 12 k-points) on 4 vCPUs (Intel Xeon).", "Gaussian-process model of a hybrid's correction to the bands, 4 runs: 1 to 2 s each on 4 vCPUs (Intel Xeon), summing to 5 s.", "HSE06+SOC single point with band energies, 3 runs (8 atoms, 25 k-points, light settings): from 3.0 min (bands at 12 k-points) to 4.2 min (bands at 18 k-points) on 16 vCPUs (Intel Xeon), summing to 11 min.", "HSE06+SOC single point with band energies, 7 runs (8 atoms, 25 k-points, light settings): from 81 s (bands at 6 k-points) to 27 min (bands at 125 k-points) on 16 vCPUs (Intel Xeon), summing to 80 min.", "BoltzTraP2, band interpolation and Boltzmann transport, 3 runs (8 atoms, 12 bands): from 16 s (319 irreducible k-points) to 22 s (627 irreducible k-points) on 4 vCPUs (AMD EPYC), summing to 59 s.", "BoltzTraP2, band interpolation and search for valleys (8 atoms, 12 bands, 122 irreducible k-points): 3 s on 4 vCPUs (AMD EPYC).", "Together these used 25 vCPU-hours."]}}